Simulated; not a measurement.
{"formula": "SrPbSiS4", "space_group": "P2_1/m", "property": "relaxed structure and formation energy", "method": {"name": "r²SCAN+rVV10", "program": "dft"}, "notes": ["A learned potential took the relaxation's first steps, and DFT finished it. No distortion of lower symmetry was looked for, except any that an order of spins or orbitals brings, so the crystal may be unstable against one.", "The values with spin–orbit coupling rest on a further run, with no atom moved. All the others leave it out. In our tests on four compounds of Pb, formation energies lay 0.12 eV per atom below measured enthalpies on average without the coupling, and 0.03 below with it.", "The hull is built from a list of measured and predicted phases of these elements, in the same method. Most of those were relaxed by a learned potential and then loosely by DFT, which in a few left the potential's cell as it was.", "Without spin–orbit coupling, which lowers free atoms of Tl, Pb, Bi and Po, the cohesive energy is too high.", "A label such as S1 counts that element's sites, in the structure's order.", "Our list of phases has no other structure of this formula, so none was compared.", "The gap in r²SCAN+rVV10 is typically 20 to 30% too narrow, by our tests.", "With spin–orbit coupling a gap in r²SCAN+rVV10 is usually too narrow, so it needn't be nearer the real one than the gap without."], "structure": {"cell": {"a": 6.561, "b": 6.545, "c": 8.273, "beta": 108.36}, "sites": [["Sr", "2e", 0.2227, 0.25, 0.048], ["Pb", "2e", 0.2553, 0.25, 0.5662], ["Si", "2e", 0.7802, 0.25, 0.2084], ["S", "2e", 0.5834, 0.25, 0.3654], ["S", "2e", 0.6268, 0.25, 0.9424], ["S", "4f", 0.0012, 0.4994, 0.7289]], "relaxed_in": "r²SCAN+rVV10", "before_relaxation": {"source": "a calculated one from the Alexandria database", "space_group": "P2_1/m", "cell": {"a": 6.709, "b": 6.608, "c": 8.349, "beta": 107.88}, "sites": [["Sr", "2e", 0.2302, 0.25, 0.0509], ["Pb", "2e", 0.2454, 0.25, 0.5613], ["Si", "2e", 0.7762, 0.25, 0.2063], ["S", "2e", 0.584, 0.25, 0.3648], ["S", "2e", 0.6242, 0.25, 0.9431], ["S", "4f", 0.0076, 0.5005, 0.7328]]}}, "values": {"formation_energy_eV_per_atom": -1.281, "energy_above_hull_meV_per_atom": 14, "cohesive_energy_eV_per_atom": 4.45, "band_gap_eV": 2.55, "gap_is_direct": false, "least_direct_gap_eV": 2.57, "density_g_per_cm3": 4.44, "volume_Å3_per_atom": 24.08, "magnetic_order": "none", "formation_energy_with_spin_orbit_eV_per_atom": -1.242, "band_gap_with_spin_orbit_eV": 2.14, "least_direct_gap_with_spin_orbit_eV": 2.21, "dimensions_of_bonding": 3, "is_polar": false, "nearest_neighbours_Å": {"Si–S": 2.1, "Sr–S": 2.93, "Pb–S": 2.94}, "neighbours": {"Sr": "9 S at 2.93 to 3.73 Å and 2 Si at 3.48 and 3.55 Å", "Pb": "8 S at 2.94 to 3.43 Å", "Si": "4 S (1 at 2.10, 1 at 2.11 and 2 at 2.13 Å) [SiS₄ tetrahedron, angles 101 to 117°]", "S1": "1 Si at 2.10 Å, 1 Sr at 2.93 Å and 3 Pb (1 at 3.11 and 2 at 3.43 Å)", "S2": "1 Si at 2.11 Å, 4 Sr (1 at 3.04, 2 at 3.41 and 1 at 3.73 Å) and 1 Pb at 3.29 Å", "S3": "1 Si at 2.13 Å, 2 Pb at 2.94 and 2.98 Å and 2 Sr at 3.05 and 3.16 Å"}, "shortest_distances_of_other_pairs_Å": {"Pb–Si": 3.56}, "lowest_mixture_of_other_formulas": [{"formula": "Pb2SiS4", "space_group": "P2_1/c", "share_of_atoms": 0.5, "formation_energy_eV_per_atom": -0.75, "structure_is_from": "the Materials Project"}, {"formula": "Sr2SiS4", "space_group": "P2_1/m", "share_of_atoms": 0.5, "formation_energy_eV_per_atom": -1.84, "structure_is_from": "the Materials Project"}], "energy_above_that_mixture_meV_per_atom": 14}, "notes_on_the_results": {"notes": ["Through its 9 S, Sr shares faces with 2 Sr, 2 Pb and 1 Si, edges with 2 Sr, 2 Pb and 3 Si, and corners with 4 Sr and 5 Pb. Through its 8 S, Pb shares faces with 2 Sr, edges with 2 Sr, 4 Pb and 3 Si, and corners with 5 Sr, 2 Pb and 2 Si. Through its 4 S, Si shares a face with 1 Sr, edges with 3 Sr and 3 Pb, and corners with 2 Pb.", "The formation energy is relative to fcc Sr (ferromagnetic in r²SCAN+rVV10, unlike the real metal; the moments lower that metal by about 8 meV per Sr atom), fcc Pb, diamond Si and orthorhombic S₈.", "No moments survive from a start with parallel spins.", "The band gap is indirect, from Γ to the zone-boundary point k = (0.5, 0, −0.5). The least direct gap lies at a point near k = (0.08, 0, −0.05). Here k is in the reciprocal axes of the conventional cell."], "on_the_method": {"known_error": "On compounds with a large volume per atom in our tests, it missed measured formation enthalpies by 0.06 eV per atom and volumes by 1.7% on average. Its competing phases and elements may have used any of our builds. Put on one zero, their energies agreed within 0.13 meV per atom in nine of ten, but about one magnetic run in fifty ended in another state."}}, "run_times": {"relaxation_and_ground_state": ["The learned potential PET-MAD, first guess at the structure, which DFT may not use (14 atoms): 14 s on 4 vCPUs (AMD EPYC).", "r²SCAN+rVV10 single point, 2 runs (14 atoms): 10 s (3×3×3 k-mesh) and 27 s (24 k-points, spin-polarised) on 4 vCPUs (Intel Xeon).", "r²SCAN+rVV10 relaxation, 2 runs (14 atoms): 11 s (120 k-points, 2 steps) and 25 s (24 k-points, 9 steps) on 16 vCPUs (Intel Xeon).", "r²SCAN+rVV10 single point with band energies, 2 runs (14 atoms, 30 k-points): 8 s (bands at 31 k-points) and 10 s (bands at 75 k-points) on 16 vCPUs (Intel Xeon).", "r²SCAN+rVV10 single point with band energies (14 atoms, 30 k-points, bands at 10 k-points): 14 s on 4 vCPUs (Intel Xeon).", "r²SCAN+rVV10+SOC single point with band energies, 2 runs (14 atoms, 3×3×3 k-mesh): 8 s (with a search for the band edges over many further k-points) and 17 s (bands at 14 k-points) on 16 vCPUs (Intel Xeon).", "Together these used 25 vCPU-minutes."]}}